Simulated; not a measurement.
{"formula": "KZnP3O9", "space_group": "R3", "property": "relaxed structure and formation energy", "method": {"name": "r²SCAN", "program": "dft", "known_error": "On oxides and halides in our tests, it missed measured formation enthalpies by 0.07 eV per atom and volumes by 1% on average. Its competing phases and elements may have used any of our builds. Put on one zero, their energies agreed within 0.13 meV per atom in nine of ten, but about one magnetic run in fifty ended in another state."}, "notes": ["A learned potential took the relaxation's first steps, and DFT finished it. No distortion of lower symmetry was looked for, except any that an order of spins or orbitals brings, so the crystal may be unstable against one.", "The hull is built from a list of measured and predicted phases of these elements, in the same method. Most of those were relaxed by a learned potential and then loosely by DFT, which in a few left the potential's cell as it was.", "A label such as O1 counts that element's sites, in the structure's order.", "The formation energy is relative to bcc K, hcp Zn, black P (measured enthalpies usually start from red P or else from white P, which lies higher) and O₂ molecules.", "The gap in r²SCAN is typically 20 to 30% too narrow, by our tests."], "values": {"formation_energy_eV_per_atom": -2.317, "energy_above_hull_meV_per_atom": 0, "cohesive_energy_eV_per_atom": 5.03, "band_gap_eV": 5.83, "gap_is_direct": false, "least_direct_gap_eV": 5.95, "density_g_per_cm3": 2.72, "volume_Å3_per_atom": 14.89, "magnetic_order": "none", "dimensions_of_bonding": 3, "is_polar": true, "nearest_neighbours_Å": {"P–O": 1.49, "Zn–O": 2.08, "K–O": 2.76}, "neighbours": {"K": "9 O (3 at 2.76, 3 at 2.85 and 3 at 3.11 Å)", "Zn": "6 O (3 at 2.08 and 3 at 2.09 Å) [ZnO₆ octahedron]", "P": "4 O (2 at 1.49, 1 at 1.60 and 1 at 1.62 Å)", "O1": "2 P at 1.60 and 1.62 Å (130° apart) and 1 K at 3.11 Å", "O2": "1 P at 1.49 Å, 1 Zn at 2.08 Å (P–O–Zn 130°) and 1 K at 2.76 Å", "O3": "1 P at 1.49 Å, 1 Zn at 2.09 Å (P–O–Zn 130°) and 1 K at 2.85 Å"}, "shortest_distances_of_other_pairs_Å": {"K–Zn": 3.43}, "lowest_mixture_of_other_formulas": [{"formula": "K2ZnP4O12", "space_group": "Cc", "share_of_atoms": 0.679, "formation_energy_eV_per_atom": -2.347, "structure_is_from": "the Materials Project"}, {"formula": "ZnP2O6", "space_group": "C2/c", "share_of_atoms": 0.321, "formation_energy_eV_per_atom": -2.219, "structure_is_from": "the Materials Project"}], "energy_above_that_mixture_meV_per_atom": -11}, "structure": {"cell": {"a": 10.177, "c": 6.972}, "sites": [["K", "3a", 0, 0, 0], ["Zn", "3a", 0, 0, 0.492], ["P", "9b", 0.1047, 0.3435, 0.36], ["O", "9b", 0.0534, 0.3512, 0.5749], ["O", "9b", 0.0772, 0.1888, 0.3153], ["O", "9b", 0.189, 0.1144, 0.6696]], "relaxed_in": "r²SCAN", "before_relaxation": {"source": "a calculated one from the Open Quantum Materials Database", "space_group": "R3", "cell": {"a": 10.074, "c": 6.886}, "sites": [["K", "3a", 0, 0, 0], ["Zn", "3a", 0, 0, 0.4916], ["P", "9b", 0.1093, 0.3443, 0.3629], ["O", "9b", 0.0571, 0.3477, 0.5826], ["O", "9b", 0.0804, 0.1884, 0.3078], ["O", "9b", 0.1883, 0.1227, 0.6754]]}}, "notes_on_the_results": {"notes": ["Through its 6 O, Zn shares corners with 6 P. Through its 4 O, P shares corners with 2 Zn and 2 P (P–O–P 130°). That count leaves out K.", "Learned potentials relaxed some other structures of this formula and put them higher, and DFT didn't calculate them, so one may still be lower. The nearest is in space group P-6c2, and is estimated to lie about 10 meV per atom higher.", "The relaxed crystal is itself among the listed phases, one from OQMD.", "No moments survive from a start with parallel spins.", "The band gap is indirect, from the zone-boundary point k = (0.5, 0.5, 0) to Γ. The least direct gap lies at Γ. Here k is in the reciprocal axes of the conventional cell."]}, "run_times": {"relaxation_and_ground_state": ["The learned potential PET-MAD, first guess at the structure, which DFT may not use (14 atoms): 15 s on 4 vCPUs (AMD EPYC).", "r²SCAN single point, 2 runs (14 atoms): 18 s (54 k-points, spin-polarised) and 31 s (6×6×6 k-mesh) on 4 vCPUs (Intel Xeon).", "r²SCAN relaxation (14 atoms, 54 k-points, 7 steps): 32 s on 4 vCPUs (Intel Xeon).", "r²SCAN single point with band energies, 2 runs (14 atoms, 54 k-points): 17 s (bands at 10 k-points) and 29 s (bands at 44 k-points) on 4 vCPUs (Intel Xeon).", "Together these used 9.5 vCPU-minutes."]}}